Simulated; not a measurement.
{"film": "amorphous MgAl₂O₄", "gas": "N₂", "method": "Plane-wave PAW DFT in VASP 6.6.1, at Γ, in fixed periodic cells with one neutral molecule or atom of the gas. The learned potential PET-MAD-S 1.6, with D3, proposed the sites and paths, and chose the optimiser's steps. Any structure here was then relaxed on r²SCAN+rVV10's own forces, with a cutoff of 400 eV and VASP's standard PAW datasets for most non-metals. Those settings also gave the vibrations, and leave multiple bonds such as N₂'s about 1% too long. Energies are single points at those structures, with more accurate datasets and a cutoff of 600 eV, in r²SCAN+rVV10, rev-vdW-DF2, PBE0-D3(BJ) and r²SCAN. The last lacks long-range dispersion, and any of them may prefer another site or path than the first's. Spin is assumed to be absent. Energies have no zero-point or thermal term, unless they say so.", "cells": "The film is modelled by 6 periodic cells, with no surface, which were chosen from 8 for a low energy and a wide gap. First the learned potential PET-MAD-S 1.6 quenched them from the melt at a median of about 60 K/ps, with springs to keep hot anions from pairing. r²SCAN, in an earlier build of our DFT code, then aged each by keeping whichever of over 100 local disturbances lowered it, and r²SCAN+rVV10 relaxed it to zero stress. This case tried 5 of them, with their atoms relaxed again in VASP.", "check_against_measurements": "This case has no verdict of its own. r²SCAN+rVV10's medians, with zero-point energy, were compared with measurements by marks that were set beforehand. For He, Ne, H₂, O₂, Ar and N₂ in plain, melt-quenched amorphous SiO₂ they're 0.07 eV from silica glass's heats of solution on average, and five bind too strongly. That passes the mark of 0.1 eV, but is 64% of their mean size, so it shows little more than that they're small. SiO₂ of ordinary density that was built by bond switching does the same.", "known_errors": "These are in r²SCAN+rVV10, with percentages of the values' mean size. A case's cells scatter by 0.12 eV (33%) on average, as a standard deviation, so a median of five is itself rough. In cells of 22 films, nearly all of light elements, eight k-points, relaxing at the final settings, or single points in a second code (our DFT code) each moved the value by at most 0.006 eV (under 2%) on average, as did eight copies of the cell with one molecule, in the learned potential. A harder search from another seed found a site more than 0.05 eV lower in 1 of 30 cells, by 0.38 eV (57% of that one).", "film_alone": {"atoms_in_a_cell": {"Al": 30, "Mg": 15, "O": 60}, "density_g_per_cm3": 3.1, "median_gap_at_Γ_eV": {"r²SCAN+rVV10": 3.99, "rev-vdW-DF2": 3.42, "PBE0-D3(BJ)": 5.84, "r²SCAN": 4.06}}, "definitions": "A cell's energy of solution is that of moving one molecule or atom from the vacuum to the lowest site found in that cell, and is negative where it binds. The gas has to stay whole, with no new covalent bond, though it may bind to a metal's ion, and H₂O, NH₃, HF and H₂ to any cation. The potential relaxed it from dozens of starts in each cell, and r²SCAN+rVV10 from the lowest few of those. A real film also has rare sites that cells so small lack, which could hold the first of a gas more tightly. The gas's vibrations are harmonic, with the film held. One whose force constant is negative or under 0.05 eV/Å² is listed as soft, and is raised to that wherever it's used. The film's strain energy is that of its atoms as they stand, with the gas taken away, minus the relaxed film's. Two of the film's atoms count as bonded up to 0.33 Å beyond their covalent radii's sum, but not a metal to a metal, Si or Ge, nor two cations that only share an edge. A bond is listed as broken or made only if their distance also changes by more than 0.5 Å.", "cells_with_a_value": 5, "doubts": ["Some of these results are doubtful; see the notes after them."], "free_gas_in_r²SCAN+rVV10": {"bonds_Å": [1.111], "wavenumbers_per_cm": [2500]}, "median_energy_of_solution_eV": {"r²SCAN+rVV10": 0.91, "rev-vdW-DF2": 1.02, "PBE0-D3(BJ)": 1.02, "r²SCAN": 1.25}, "methods_with_dispersion_agree": {"on_the_sign": true, "spread_eV": 0.11, "as_a_percent_of_r²SCAN+rVV10's": 12}, "r²SCAN+rVV10's_median_with_the_gas's_zero-point_energy_eV": 0.98, "by_cell": {"cell 1": {"energy_above_the_free_gas_eV": {"r²SCAN+rVV10": 1.86, "rev-vdW-DF2": 1.97, "PBE0-D3(BJ)": 2.04, "r²SCAN": 2.19}, "r²SCAN+rVV10": {"zero-point_energy_above_the_free_gas's_eV": 0.1, "gas's_wavenumbers_per_cm": [220, 290, 340, 380, 400, 2460], "gas's_bonds_Å": [1.112], "nearest_contacts_Å": "N···Al 1.97, N···Al 2.12, N···O 2.41, N···O 2.41, N···O 2.44, N···O 2.47", "gas's_Bader_charge": -0.32, "from_its_centre_to_the_untouched_film's_nearest_atom_Å": 2.42, "film's_largest_move_Å": "O 0.26", "film's_strain_energy_eV": 0.5, "film's_bonds_changed": "none", "gas's_atoms_from_its_centre_Å": "N -0.55 0.05 0.01; N 0.55 -0.05 -0.01", "film's_atoms_within_4_Å_of_that_centre": "Al -2.41 0.69 0.05; Al 2.38 -0.99 0.52; O -1.71 0.58 -2.03; O 1.48 -1.13 2.01; O 1.72 -1.96 -0.90; O 0.88 1.81 1.90; O -1.81 0.73 1.99; O 1.24 2.22 -1.15; O -1.11 -2.22 -1.38; Al 1.91 2.09 0.43; Al -0.97 -0.93 -2.59; O -1.72 2.37 0.17; Mg -0.32 1.98 -2.21; O -2.73 -1.10 0.50; Al 0.23 -2.98 -0.56; Mg 0.11 0.09 3.05; O 2.97 0.70 0.33; O 0.72 -0.64 -3.06; Al -0.94 2.47 1.84; O -0.46 -3.17 1.06; O -0.97 -1.60 3.10; Al -2.59 -0.94 2.38; Al 2.43 -1.24 -2.62; Al 0.61 -2.72 2.59; Al -2.81 -2.59 -0.53"}}, "cell 2": {"energy_above_the_free_gas_eV": {"r²SCAN+rVV10": 0.47, "rev-vdW-DF2": 0.58, "PBE0-D3(BJ)": 0.52, "r²SCAN": 0.8}, "r²SCAN+rVV10": {"zero-point_energy_above_the_free_gas's_eV": 0.07, "gas's_wavenumbers_per_cm": [180, 190, 240, 260, 280, 2480], "gas's_bonds_Å": [1.111], "nearest_contacts_Å": "N···Mg 2.45, N···O 2.55, N···Mg 2.58, N···O 2.63, N···O 2.68, N···O 2.69", "gas's_Bader_charge": -0.13, "from_its_centre_to_the_untouched_film's_nearest_atom_Å": 2.54, "film's_largest_move_Å": "O 0.17", "film's_strain_energy_eV": 0.16, "film's_bonds_changed": "none", "gas's_atoms_from_its_centre_Å": "N 0.52 0.07 0.18; N -0.52 -0.07 -0.18", "film's_atoms_within_4_Å_of_that_centre": "O 0.09 1.36 2.33; O 0.98 -2.51 0.81; O 0.18 -1.97 -2.10; O 1.70 2.38 -0.21; Mg -2.94 -0.41 -0.06; O -1.10 0.71 -2.68; O -2.31 -0.80 1.78; Mg 1.97 1.67 1.59; Al -1.22 0.26 2.80; Al 2.49 -1.64 0.88; O -2.71 1.54 -0.32; O 2.82 -1.15 -0.86; Al 0.57 -3.07 -0.80; Al -1.13 -1.05 -2.83; O 1.59 0.85 -2.72; O -2.51 -1.45 -1.67; Mg 1.91 -1.13 -2.65; O 3.27 0.08 1.23; Al -2.41 1.66 -2.03; Al 2.45 1.99 -1.77; O -0.26 -1.11 3.51"}}, "cell 3": {"energy_above_the_free_gas_eV": {"r²SCAN+rVV10": 1.85, "rev-vdW-DF2": 2.01, "PBE0-D3(BJ)": 1.9, "r²SCAN": 2.18}, "r²SCAN+rVV10": {"zero-point_energy_above_the_free_gas's_eV": 0.08, "gas's_wavenumbers_per_cm": [180, 240, 290, 300, 380, 2410], "gas's_bonds_Å": [1.117], "nearest_contacts_Å": "N···O 2.39, N···Mg 2.39, N···O 2.41, N···O 2.41, N···Al 2.50, N···O 2.53", "gas's_Bader_charge": -0.21, "from_its_centre_to_the_untouched_film's_nearest_atom_Å": 2.23, "film's_largest_move_Å": "O 0.62", "film's_strain_energy_eV": 0.68, "film's_bonds_changed": {"broken": {"Al–O": 2, "Mg–O": 1}, "made": {"Mg–O": 1}}, "gas's_atoms_from_its_centre_Å": "N 0.20 0.33 -0.41; N -0.20 -0.33 0.41", "film's_atoms_within_4_Å_of_that_centre": "O -1.46 1.98 0.12; O 2.49 -0.32 -0.15; O -1.43 -2.13 -0.63; O -1.06 -0.17 -2.54; O 1.40 2.21 0.89; Mg -0.15 -2.69 0.76; Mg -2.52 -0.49 -1.21; O -0.28 0.98 2.70; Al -0.15 -0.76 2.87; Mg -0.23 -1.98 -2.21; O 1.17 -1.72 2.17; Al -0.08 3.01 0.43; Al 2.47 -1.71 1.00; Al 3.00 1.18 0.75; O 1.66 -2.89 -0.02; Al -0.22 1.21 -3.09; O -1.31 -2.08 2.40; Al 2.81 -0.74 -1.86; Mg -2.19 1.76 2.05; Al 1.23 1.93 2.70; O 1.56 -1.15 -3.08; O 1.42 1.78 -2.84; Al -2.24 2.62 -1.32; O 2.65 0.84 2.52; O -0.91 2.67 -2.49; O -3.27 0.10 2.21"}}, "cell 4": {"energy_above_the_free_gas_eV": {"r²SCAN+rVV10": 0.91, "rev-vdW-DF2": 1.02, "PBE0-D3(BJ)": 1.02, "r²SCAN": 1.25}, "r²SCAN+rVV10": {"zero-point_energy_above_the_free_gas's_eV": 0.07, "gas's_wavenumbers_per_cm": [160, 220, 220, 250, 330, 2420], "gas's_bonds_Å": [1.117], "nearest_contacts_Å": "N···Mg 2.27, N···O 2.49, N···O 2.55, N···O 2.61, N···O 2.65, N···O 2.66", "gas's_Bader_charge": -0.14, "from_its_centre_to_the_untouched_film's_nearest_atom_Å": 1.59, "film's_largest_move_Å": "O 1.91", "film's_strain_energy_eV": 0.59, "part_of_that_which_stays_once_the_film_is_relaxed_without_the_gas_eV": 0.28, "film's_bonds_changed": {"broken": {"Al–O": 3, "Mg–O": 3}, "made": {"Al–O": 3, "Mg–O": 4}}, "gas's_atoms_from_its_centre_Å": "N -0.51 0.14 0.18; N 0.51 -0.14 -0.18", "film's_atoms_within_4_Å_of_that_centre": "O -0.91 -2.06 1.41; O -2.24 0.28 -1.60; Mg 2.69 0.23 -0.68; O 2.25 1.35 1.07; Al 0.14 -1.34 2.58; O -0.64 2.38 1.61; Mg -0.72 0.19 -2.87; O 1.46 0.67 -2.52; Al 0.99 2.63 1.12; O -0.74 0.06 3.05; O 1.85 -1.27 2.38; Al -1.07 -3.14 0.03; O 0.17 -3.15 -1.26; O 2.55 -1.76 -1.68; Mg -2.60 -1.20 2.17; Al -3.20 -1.18 -1.33; O 0.21 -1.49 -3.34; Al 1.83 -3.09 -0.78; Al -1.73 1.61 2.84; O 1.01 3.58 -0.39; O -2.38 -2.70 -1.08; O -3.10 0.71 2.10; O 3.72 -0.92 0.59; Al -2.71 2.00 -1.94; Al 3.27 -0.01 2.12; Al 1.95 -0.91 -3.29"}}, "cell 5": {"energy_above_the_free_gas_eV": {"r²SCAN+rVV10": 0.65, "rev-vdW-DF2": 0.78, "PBE0-D3(BJ)": 0.71, "r²SCAN": 0.98}, "r²SCAN+rVV10": {"zero-point_energy_above_the_free_gas's_eV": 0.07, "gas's_wavenumbers_per_cm": [130, 140, 240, 260, 320, 2490], "gas's_bonds_Å": [1.111], "nearest_contacts_Å": "N···Mg 2.10, N···O 2.46, N···O 2.65, N···O 2.66, N···O 2.67, N···Al 2.73", "gas's_Bader_charge": -0.11, "from_its_centre_to_the_untouched_film's_nearest_atom_Å": 2.28, "film's_largest_move_Å": "Mg 0.43", "film's_strain_energy_eV": 0.37, "film's_bonds_changed": {"broken": {"Mg–O": 1}, "made": {"Al–O": 1}}, "gas's_atoms_from_its_centre_Å": "N -0.29 0.05 0.47; N 0.29 -0.05 -0.47", "film's_atoms_within_4_Å_of_that_centre": "O -0.69 -2.16 -1.25; Mg 1.91 -0.82 -1.56; O 0.83 2.60 0.10; Al -0.96 2.72 0.00; O -2.85 -0.59 0.26; O 2.06 -2.19 -0.16; O 1.07 1.37 2.48; O -1.66 2.10 1.48; O 1.27 -1.41 2.51; Al -2.39 -1.96 -0.74; Al -2.73 0.64 1.54; O -1.61 -0.23 2.77; O 2.91 0.88 -1.26; O -2.10 2.25 -1.33; Al 1.53 -2.80 1.38; Al 2.18 0.10 2.71; O -1.28 0.04 -3.27; Al 2.41 2.48 -0.80; Al 1.84 2.75 1.76; Mg -0.51 1.15 3.58; O 1.63 -0.30 -3.45; Al -1.81 1.69 -3.02"}}}, "notes_on_the_results": {"doubts": ["At cell 1's lowest site, the gas has taken 0.3 of an electron, so it's partly an ion, which semilocal functionals tend to favour."]}, "run_times": ["r²SCAN+rVV10 relaxation and vibrations of the free gas, in VASP (2 atoms): 443 s on 16 vCPUs (Intel Xeon).", "single points in r²SCAN+rVV10, then rev-vdW-DF2, then r²SCAN, then PBE0-D3(BJ), in VASP, 16 runs (2 to 107 atoms): 156 to 1,911 s each on 16 vCPUs (AMD EPYC, Intel Xeon).", "r²SCAN+rVV10 relaxation of the film alone, in VASP, 13 runs (105 atoms): 123 to 739 s each on 16 vCPUs (AMD EPYC, Intel Xeon).", "the search for sites and paths with the learned potential PET-MAD-S 1.6, 5 runs (107 atoms): 6,358 to 11,064 s each on 16 vCPUs (AMD EPYC, Intel Xeon).", "r²SCAN+rVV10 relaxation of the gas at a site, in VASP, 13 runs (107 atoms): 202 to 386 s each on 16 vCPUs (AMD EPYC, Intel Xeon).", "r²SCAN+rVV10 search for the saddle at a top, in VASP, 42 runs (107 atoms): 300 to 2,675 s each on 16 vCPUs (AMD EPYC, Intel Xeon).", "r²SCAN+rVV10 relaxations from both sides of the highest top, in VASP, 5 runs (107 atoms): 1,197 to 2,317 s each on 16 vCPUs (AMD EPYC, Intel Xeon).", "single points in r²SCAN+rVV10, in VASP, 10 runs (105 atoms): 134 to 257 s each on 16 vCPUs (AMD EPYC, Intel Xeon).", "r²SCAN+rVV10 vibrations of the gas in the held film, in VASP, 10 runs (107 atoms): 528 to 1,473 s each on 16 vCPUs (AMD EPYC, Intel Xeon)."]}